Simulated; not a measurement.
{"formula": "SbO2H5Cl6", "space_group": "C2/c", "property": "orbital make-up of the electronic states", "method": {"name": "r²SCAN+rVV10, with Löwdin's projections of the states", "program": "our DFT code", "known_error": "In our tests on 61 crystals, our DFT code and VASP agreed within 0.05 eV on a centre and 1 point on a share nine times in ten, but another choice of orbitals often changes a share by 10 to 60% of itself, and typically moves a centre by 0.1 eV, or by 0.3 for an early metal's d and 0.7 for a metal's p."}, "notes": ["Our DFT code projects the states on free atoms' orbitals, made orthogonal by Löwdin's method, and our own script averages over energy, so counts and shares are approximate.", "A shell's centre is the mean energy of the middle 80% of its filled states, over all its element's atoms, and its marks are the means around their 10% and 90% points. Its count includes its share of the bonds, so a formally empty shell has one too.", "What a shell has below the lowest energy that is counted, as in the 2s bands of N, O and F, is left out, so its count can be short.", "Energies are from the valence-band top, and states are counted down to −12 eV, or −17 for Sb 5s. A shell may have gaps between its marks, so its centre is a mean and needn't be a level. Weight in a distant band can pull a mark far out, and the centre too.", "The shares of the highest filled and the lowest empty state are means over any states that are degenerate with them. Those within 0.3 eV can differ, since a flatter band nearby can outweigh that state.", "The rest of the states lies in shells that aren't named, such as most elements' outer s, or in no orbital, as between the atoms.", "These states are calculated without spin–orbit coupling, which would split Sb 5p.", "The remaining notes are on the crystal's structure and ground state.", "In a crystal of molecules, the gap in r²SCAN+rVV10 was typically 35 to 45% narrower than by G₀W₀ in our tests."], "structure": {"cell": {"a": 11.912, "b": 6.892, "c": 13.399, "beta": 119.18}, "sites": [["Sb", "4c", 0.25, 0.25, 0], ["O", "8f", 0.0041, 0.2378, 0.1619], ["H", "4e", 0, 0.2364, 0.25], ["H", "8f", 0.0672, 0.1678, 0.3999], ["H", "8f", 0.0005, 0.3709, 0.1349], ["Cl", "8f", 0.0227, 0.3162, 0.9036], ["Cl", "8f", 0.2119, 0.0413, 0.5767], ["Cl", "8f", 0.2749, 0.4292, 0.1605]], "relaxed_in": "r²SCAN+rVV10", "starting_structure": "a calculated one from the Materials Project"}, "values": {"filled_shells": {"Sb 5s": {"electrons_per_atom": 1.3, "centre_eV": -10.14, "lower_mark_eV": -15.3, "upper_mark_eV": -7.7}, "Sb 5p": {"electrons_per_atom": 1.4, "centre_eV": -3.94, "lower_mark_eV": -4.1, "upper_mark_eV": -3.6}, "O 2p": {"electrons_per_atom": 4.9, "centre_eV": -5.15, "lower_mark_eV": -8.1, "upper_mark_eV": -2.0}, "H 1s": {"electrons_per_atom": 0.4, "centre_eV": -7.74, "lower_mark_eV": -8.2, "upper_mark_eV": -4.4}, "Cl 3p": {"electrons_per_atom": 5.4, "centre_eV": -1.39, "lower_mark_eV": -3.8, "upper_mark_eV": -0.3}}, "shares_within_0.3_eV_of_the_valence_band_top_percent": {"Cl 3p": 99, "O 2p": 1}, "shares_within_0.3_eV_of_the_conduction_band_bottom_percent": {"Cl 3p": 61, "Sb 5s": 34, "the rest": 4}, "shares_of_the_highest_filled_state_percent": {"Cl 3p": 99}, "shares_of_the_lowest_empty_state_percent": {"Cl 3p": 59, "Sb 5s": 36, "H 1s": 1, "the rest": 5}}, "ground_state": {"method": "r²SCAN+rVV10", "program": "our DFT code", "energy_above_hull_meV_per_atom": 0, "magnetic_order": "none"}, "run_times": {"this_property": ["Our DFT code, r²SCAN+rVV10 single point with density of states (28 atoms, 5×5×5 k-mesh, 10×10×10 k-mesh for the density of states): 50 s on 16 vCPUs (AMD EPYC)."]}}